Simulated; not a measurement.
{"formula": "NaTl3Ce2Se6", "space_group": "C2/m", "property": "effective masses", "method": {"name": "r²SCAN+rVV10 without spin–orbit coupling or phonons, as the bare bands' conductivity masses, averaged over each edge's carriers at 300 K", "program": "The DFT code and BoltzTraP2 26.3.1"}, "notes": ["A carrier's mass is the harmonic mean over directions.", "The distance to the next band is the least at one k-point, among the states within 0.1 eV of the edge.", "A density-of-states mass gives the effective density of states at 300 K, and can lie under the conductivity mass where a band isn't parabolic.", "Spin–orbit coupling on its heavy atoms can change the masses markedly.", "Values are capped at 50 mₑ. A heavier mass is only rough, and the interpolation's noise can make it far too light.", "Coordinates of k are in the reciprocal axes of the conventional cell.", "The remaining notes are on the crystal's structure and ground state.", "r²SCAN leaves the 4f electron of trivalent Ce at the Fermi level, which can make an insulator a metal. A partly filled 4f shell has several states in r²SCAN, and a calculation can end in one that is up to 0.1 eV per atom above the lowest.", "Without spin–orbit coupling, a narrow gap in r²SCAN+rVV10 of a compound of Sb, Te, Hg or Tl can be too wide as well as too narrow."], "caution": "Some of these results are doubtful; see the notes after them.", "structure": {"cell": {"a": 7.332, "b": 12.661, "c": 7.937, "beta": 107.54}, "sites": [["Na", "2a", 0, 0, 0], ["Tl", "2d", 0, 0.5, 0.5], ["Tl", "4h", 0, 0.1583, 0.5], ["Ce", "4g", 0, 0.3323, 0], ["Se", "4i", 0.2846, 0, 0.7968], ["Se", "8j", 0.2493, 0.1778, 0.2152]], "relaxed_in": "r²SCAN+rVV10", "starting_structure": "a calculated one from the Alexandria database"}, "values": {"electron_mass_mₑ": "over 50", "electron_masses_by_direction_mₑ": {"along a": "over 50", "along b": "over 50", "normal to the ab plane": "over 50"}, "electron_density_of_states_mass_mₑ": 29, "effective_density_of_conduction_states_at_300_K_per_cm3": 3.8e+21, "conduction_bottom_at": "Γ", "distance_to_the_next_conduction_band_eV": 0.0, "hole_mass_mₑ": 0.84, "hole_masses_by_direction_mₑ": {"at 8° from the normal to the ab plane": 0.5, "along b": 1.2, "at 8° from a": 1.3}, "hole_density_of_states_mass_mₑ": 0.92, "effective_density_of_valence_states_at_300_K_per_cm3": 2.2e+19, "valence_top_at": "zone-boundary point k = (0, 0, 0.5)", "distance_to_the_next_valence_band_eV": 0.4}, "ground_state": {"method": "r²SCAN+rVV10", "program": "dft", "energy_above_hull_meV_per_atom": 6, "magnetic_order": "none"}, "notes_on_the_results": {"notes": ["The conduction band comes within 0.02 eV of its bottom at the zone-boundary point k = (0, 0, 0.5) too.", "Electrons, whose edge lies at Γ: 68 mₑ along a, 80 along b and 980 normal to the ab plane, with a harmonic mean of 110. Their band comes within 0.02 eV of that edge at the zone-boundary point k = (0, 0, 0.5), where the gap counts as direct. Their density-of-states mass, with all bands and valleys, is 28.6 mₑ. At the edge's own wavevector, the next band lies 0.04 eV higher. Among the states within 0.1 eV of the edge, that vertical distance falls to zero.", "With spin–orbit coupling the conduction bottom is at a point near k = (0.13, 0.04, −0.17), so the electrons' masses may differ from these.", "The conduction band may be cerium's 4f, which r²SCAN misplaces.", "The remaining notes are on the crystal's structure and ground state.", "Its Ce comes out tetravalent, with no moment, which is doubtful in a compound without N, O, F or Cl: in our tests Ce was trivalent in all 30 such compounds that had a gap and a measured structure, though most of their formulas ask for that. So the real crystal, if it exists, may have moments on Ce, and then a narrower gap or none, whatever the method's usual error."], "on_the_method": {"known_error": "We have no test on bands as narrow as its electrons', whose masses depend strongly on the functional, and whose real carriers often hop as small polarons."}}, "run_times": {"this_property": ["r²SCAN+rVV10 single point with band energies, 5 runs (12 atoms, 84 k-points): from 11 s (bands at 53 k-points) to 74 s (bands at 320 k-points) on 16 vCPUs (Intel Xeon), summing to 3.4 min.", "BoltzTraP2, band interpolation and Boltzmann transport (12 atoms, 17 bands, 551 irreducible k-points): 9 s on 4 vCPUs (Intel Xeon).", "Together these used 55 vCPU-minutes."]}}